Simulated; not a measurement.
{"formula": "C18H16N2O2", "space_group": "P-1", "property": "spin–orbit splittings at the band edges", "method": {"name": "r²SCAN with spin–orbit coupling", "program": "dft", "known_error": "In our tests on 11 semiconductors with no atom heavier than tellurium, r²SCAN's split-off energies were typically 5% under the measured ones (in Carrier and Wei, arXiv:cond-mat/0403409), while its gaps are usually too narrow, and its spin splittings have had only one test against measurement (Sakano et al., arXiv:1205.3005)."}, "notes": ["The bands, and so the gap, were made self-consistent with spin–orbit coupling, with no atom moved.", "The crystal has an inversion, which with time reversal keeps every level twofold, so no band's spins are split.", "Coordinates of k are in the reciprocal axes of the conventional cell.", "The remaining notes are on the crystal's structure and ground state.", "In a crystal of molecules, the gap in r²SCAN+rVV10 was typically 35 to 45% narrower than by G₀W₀ in our tests."], "values": {"r²SCAN_gap_without_the_coupling_eV": 2.16, "r²SCAN_gap_with_the_coupling_eV": 2.16, "valence_top_at": "near k = (0.38, 0.21, −0.25)", "conduction_bottom_at": "Γ", "valence_spin_splitting_meV": 0, "valence_spin_splitting_coefficient_α_eV_Å": 0, "conduction_spin_splitting_meV": 0, "conduction_spin_splitting_coefficient_α_eV_Å": 0}, "structure": {"cell": {"a": 7.333, "b": 9.826, "c": 10.404, "alpha": 79.22, "beta": 74.16, "gamma": 76.55}, "sites": [["C", "2i", 0.0226, 0.154, 0.1598], ["C", "2i", 0.0503, 0.1519, 0.4206], ["C", "2i", 0.1312, 0.8258, 0.6054], ["C", "2i", 0.145, 0.8245, 0.7369], ["C", "2i", 0.1594, 0.6331, 0.302], ["C", "2i", 0.1695, 0.5348, 0.2193], ["C", "2i", 0.2036, 0.1348, 0.1875], ["C", "2i", 0.2066, 0.7633, 0.2433], ["C", "2i", 0.2184, 0.1331, 0.319], ["C", "2i", 0.2281, 0.5683, 0.0791], ["C", "2i", 0.2392, 0.4636, 0.9943], ["C", "2i", 0.2632, 0.7887, 0.1035], ["C", "2i", 0.3022, 0.4753, 0.8594], ["C", "2i", 0.3154, 0.3652, 0.7799], ["C", "2i", 0.3208, 0.1323, 0.7672], ["C", "2i", 0.3431, 0.3975, 0.6397], ["C", "2i", 0.3492, 0.1562, 0.6278], ["C", "2i", 0.3599, 0.2923, 0.5628], ["H", "2i", 0.0132, 0.1532, 0.0578], ["H", "2i", 0.061, 0.1486, 0.5229], ["H", "2i", 0.1141, 0.6092, 0.4108], ["H", "2i", 0.1327, 0.432, 0.2608], ["H", "2i", 0.2013, 0.8447, 0.3024], ["H", "2i", 0.1901, 0.3683, 0.0484], ["H", "2i", 0.2618, 0.8116, 0.5255], ["H", "2i", 0.3028, 0.8888, 0.0542], ["H", "2i", 0.3151, 0.7662, 0.8585], ["H", "2i", 0.3156, 0.0267, 0.8203], ["H", "2i", 0.3473, 0.571, 0.8026], ["H", "2i", 0.3604, 0.1197, 0.3371], ["H", "2i", 0.3389, 0.158, -0.0007], ["H", "2i", 0.3497, 0.5055, 0.5938], ["H", "2i", 0.3623, 0.0693, 0.5733], ["H", "2i", 0.3827, 0.3149, 0.454], ["O", "2i", 0.3229, 0.8037, 0.7602], ["O", "2i", 0.3677, 0.117, 0.0892], ["N", "2i", 0.2749, 0.6949, 0.0231], ["N", "2i", 0.3042, 0.2328, 0.8419]], "relaxed_in": "r²SCAN+rVV10", "starting_structure": "a measured one from the Crystallography Open Database"}, "ground_state": {"method": "r²SCAN+rVV10", "program": "dft", "energy_above_hull_meV_per_atom": 199, "magnetic_order": "none"}, "notes_on_the_results": {"notes": ["Without the coupling, neither edge is a threefold level that lies clear of the other bands, so no split-off energy is given.", "The remaining notes are on the crystal's structure and ground state.", "Its volume ends 6% smaller than in the measured structure from which it began. The calculation leaves out thermal and zero-point expansion."]}, "run_times": {"this_property": ["r²SCAN single point, 2 runs (76 atoms): 8 s (18 k-points) and 19 s (60 k-points) on 16 vCPUs (AMD EPYC).", "r²SCAN single point with band energies, 2 runs (76 atoms, 18 k-points): 19 s (bands at 45 k-points) and 28 s (bands at 95 k-points) on 16 vCPUs (AMD EPYC).", "r²SCAN+SOC single point with band energies (76 atoms, 18 k-points, with a search for the band edges over many further k-points): 47 s on 16 vCPUs (Intel Xeon).", "Together these used 32 vCPU-minutes."]}}